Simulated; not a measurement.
{"formula": "K2CrH2F8", "space_group": "P2_1/c", "property": "magnetic ground state among collinear orders", "method": {"name": "r²SCAN+U (U = 1 eV on Cr)", "program": "dft", "known_error": "On oxides and halides with a U in our tests, it told rightly whether a magnet has a net moment or is an antiferromagnet in 158 of 184, missed measured ordered moments by 0.3 μB on average, and gave an order to 10 of 11 that really have none. Its competing phases and elements may have used one too. Put on one zero, their energies agreed within 0.13 meV per atom in nine of ten, but about one magnetic run in fifty ended in another state."}, "notes": ["The moments are spins alone, and a site's is that within a sphere whose radius is about 0.4 of its atom's shortest bond.", "In our tests on five chlorides and bromides, the gap in r²SCAN with a U was up to 1.5 eV too narrow. We have tested no fluoride, whose gap may be several eV too narrow."], "caution": "Some of these results are doubtful; see the notes after them.", "structure": {"cell": {"a": 5.223, "b": 7.996, "c": 8.448, "beta": 92.1}, "sites": [["K", "4e", 0.4249, 0.1864, 0.7094], ["Cr", "2a", 0, 0, 0], ["H", "4e", 0.1351, 0.6684, 0.0538], ["F", "4e", 0.0916, 0.2258, 0.9632], ["F", "4e", 0.1726, 0.005, 0.1888], ["F", "4e", 0.2973, 0.6087, 0.0623], ["F", "4e", 0.2848, 0.5675, 0.4059]], "relaxed_in": "r²SCAN+U (U = 1 eV on Cr)", "starting_structure": "a calculated one from the Materials Project"}, "values": {"magnetic_order": "ferromagnetic", "kind_of_order_is_decided_in_this_method": false, "net_moment_μB_per_formula_unit": 2.0, "magnetisation_T": 0.13, "site_moments_μB": {"Cr": 1.62}, "list_of_orders": [{"order": "parallel spins", "energy_meV_per_magnetic_atom": 0}, {"order": "spins opposed in none of the Cr–Cr pairs at 5.22 Å and half at 5.82 Å", "energy_meV_per_magnetic_atom": 0.0}, {"order": "spins opposed in none of the Cr–Cr pairs at 5.22 Å and all at 5.82 Å", "energy_meV_per_magnetic_atom": 0.1}, {"order": "spins opposed in all of the Cr–Cr pairs at 5.22 Å and none at 5.82 Å", "energy_meV_per_magnetic_atom": 0.3}]}, "ground_state": {"method": "r²SCAN+U", "program": "dft", "energy_above_hull_meV_per_atom": 0}, "notes_on_the_results": {"notes": ["By their coarse meshes of k-points, the list's energies can be several meV off.", "The lowest orders that were compared lie within 1 meV per magnetic atom of each other, so in this method the crystal would order only below about 10 K, if at all, unless other pairs of spins couple more strongly.", "The magnetic order is undecided, since the lowest states are too close to rank with confidence. One of them has opposed spins and no net moment, and the values are for another.", "This is the lowest state found from seven collinear starts. The list's distances and energies, per Cr, are from rougher runs with fewer k-points, on the structure relaxed from parallel spins. In the rougher runs, an opposed order at +0.3 meV per Cr has a gap in r²SCAN+U that is 0.08 eV wider than parallel spins'. The list leaves out further states, from +0.3 up.", "The electrons with a U may settle in several states, and this is the lowest that a search found in this cell."]}}